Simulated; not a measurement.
{"formula": "InAsO4", "space_group": "I4_1/amd", "property": "refractive index and optical absorption", "method": {"name": "r²SCAN by independent particles, moved to HSE06's gap, without excitons, local fields, phonons or spin–orbit coupling", "program": "dft", "known_error": "In our tests on 54 crystals with direct gaps over 1.2 eV, it missed the refractive index measured below the gap by 3% on average, while Abbe numbers were about a quarter too high, and absorption near the edge was often only half the measured."}, "notes": ["Local fields, which are strong in a molecule or a molecular ion, would lower the index most along its bonds, and can halve the birefringence.", "The onsets share the error of HSE06's gap. In our tests on 31 oxides and halides of Zn, Cd, Ga, In, Ge, Sn or Sb, HSE06's gap was nearly always narrower than the measured one, by 0.55 eV on average.", "The remaining notes are on the crystal's structure and ground state.", "The gap in r²SCAN is typically 20 to 30% too narrow, by our tests."], "structure": {"origin_choice": 2, "cell": {"a": 6.836, "c": 6.202}, "sites": [["In", "4a", 0, 0.75, 0.125], ["As", "4b", 0, 0.25, 0.375], ["O", "16h", 0, 0.0659, 0.1934]], "relaxed_in": "r²SCAN", "starting_structure": "a calculated one from the Alexandria database"}, "values": {"refractive_index_at_long_wavelengths": 1.86, "electronic_permittivity": 3.48, "refractive_index_at_589_nm": 1.9, "refractive_index_at_589_nm_by_polarisation": {"across c": 1.86, "along c": 1.97}, "birefringence_at_long_wavelengths": 0.108, "birefringence_at_589_nm": 0.112, "abbe_number": 39, "onset_of_direct_absorption_at_1_per_μm_eV": 4.53, "onset_above_band_gap_eV": 0.67, "onset_of_direct_absorption_at_10_per_μm_eV": 5.1, "direct_absorption_at_589_nm_per_μm": 0, "efficiency_of_an_ideal_solar_cell_0.5_μm_thick_by_direct_absorption_percent": 0.0}, "ground_state": {"method": "r²SCAN", "program": "dft", "energy_above_hull_meV_per_atom": 36, "magnetic_order": "none"}, "notes_on_the_results": {"notes": ["Every transition is moved up by 1.17 eV, which makes the least direct gap 3.86 eV, as in HSE06. That is also its band gap.", "The transition across r²SCAN's least direct gap, at Γ, is forbidden or nearly so: its Kane energy 2|p|²/m is under 0.01 eV. The first transition at that point whose mean Kane energy is 1 eV or more lies 0.67 eV higher.", "Direct absorption that is under 1 per μm, but can still matter in a thick piece, begins at the least direct gap of 3.86 eV.", "The polarisations' onsets lie close together: their spread, from where one reaches 1 per μm to where all do, is 0.01 eV.", "Up to 11 eV, the mean ε₂, smoothed by 0.1 eV, has peaks of 3.4 at 8.9 eV and 4.8 at 10.7 eV.", "The remaining notes are on the crystal's structure and ground state.", "The crystal lies 36 meV per atom above another structure of this formula, one from our own calculations in space group Pbcn."]}, "run_times": {"this_property": ["HSE06 single point with band energies (12 atoms, 4×4×4 k-mesh, bands at 1 k-point): 14 s on 16 vCPUs (Intel Xeon).", "r²SCAN single point with independent-particle optics (12 atoms, 5×5×5 k-mesh, 86 bands, k·p interpolation between the k-points): 60 s on 4 vCPUs (Intel Xeon).", "r²SCAN single point with independent-particle optics (12 atoms, 5×5×5 k-mesh, 1 k-point for the optics, 19 empty bands): 13 s on 4 vCPUs (Intel Xeon).", "Together these used 8.6 vCPU-minutes."]}}